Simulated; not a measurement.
{"material": "amorphous SiO₂/largely crystalline HfO₂ with an oxide layer of 50% La and 50% Lu, at 10.9×10¹⁴ cations/cm²", "family": "thinner and thicker dipole layers between amorphous silica and largely crystalline hafnia", "design": {"dopant": "La", "codopant": "Lu", "share": 50, "cations": 12}, "added_cations_1e14_per_cm2": {"La": 5.44, "Lu": 5.44}, "method": "Learned potentials made this structure. NEP89 quenched the two films, and PET-MAD relaxed them, and then, with every mass set to 25 u, melted the middle of the stack at 5000 K, held it at 3200 K for 4.5 ps, cooled it to 1400 K in 9 ps and then to 100 K, and relaxed it. r²SCAN at 500 eV (PAW, Γ point, dipole correction) then relaxed it for up to 12 steps, towards 0.12 eV/Å. Atoms tagged 0 stayed where the potentials put them, and those tagged 2 moved as one body. The undoped stacks' and crystalline oxides' values were calculated beforehand in the DFT code, with the same PAW files. A threshold shift is the vacuum step of a blank, which is the same stack with a layer of HfO₂, less this stack's. The blank's layer has as many cations as this one. What HSE06 adds to the blank is taken from a blank with eight. No cell was tested for whether bonds still join the silica to the hafnia.", "check_against_measurements": "At this dose the method failed its check. With La, Al and Y, mean shifts from the blank were 0.37 V off, where predicting no shift gives 0.29, though the three came out in the measured order. From the stack with no layer, which wasn't the check's zero, they were 0.20 V off. The measured values were interpolated or scaled from other doses, and the other elements and quantities are unchecked at this one. Measured with La alone, in other stacks: −55 mV for each 10¹⁴/cm² (Suarez-Segovia et al., IEEE Electron Device Letters), and −0.35 V from a cap of unknown dose (Sato et al., VLSI Symposium 2008). No measured shift was compared for Lu.", "limits": "There is no silicon channel, gate metal or fixed charge, and the layer was put at the interface by hand. The potentials have no explicit long-range electrostatics. PET-MAD's energies favour large dipoles more than r²SCAN's do, so it probably exaggerates differences between layers. The slab's free faces can set its gap. The melt's height is fixed by an assumed volume for each oxide, which the added thickness mostly repeats.", "note": "This is one small glass. Its step scatters from glass to glass by 0.6 to 1.2 V, depending on the layer, so only the mean of many is a prediction. A state's shares are as the DFT code divides it among the atoms, and another division would give other shares.", "zero_of_the_shifts": "The blank only adds HfO₂ to HfO₂, which should shift nothing, yet its vacuum step lies 0.41 ± 0.05 V from that of the stack with no layer, for an unknown cause. So the zero of these shifts is unsure by about that much, and those from the blank were mostly more negative than the measured ones.", "threshold_shift_of_all_cells_V": {"mean": -0.626, "standard_error": 0.07, "cells": 127, "mean_from_the_stack_with_no_layer": -0.213}, "r2SCAN": {"vacuum_step_hafnia_less_silica_eV": -0.403, "slab_gap_eV": 4.426, "highest_filled_state_shares": {"O": 0.95, "Si": 0.0, "Hf": 0.04, "La": 0.0, "Lu": 0.0}, "lowest_empty_state_shares": {"O": 0.52, "Si": 0.06, "Hf": 0.19, "La": 0.18, "Lu": 0.05}, "threshold_shift_V": -1.314, "largest_force_left_eV_per_angstrom": 0.078, "dopants": {"La": {"effective_coordination_number": 5.45, "oxygen_bond_angstrom": 2.425, "share_of_its_oxygens_on_Si": 0.45, "share_of_its_oxygens_on_Hf": 0.55}, "Lu": {"effective_coordination_number": 5.23, "oxygen_bond_angstrom": 2.233, "share_of_its_oxygens_on_Si": 0.46, "share_of_its_oxygens_on_Hf": 0.5}}, "Si_O_Si_bridges": 37, "oxygens_on_one_Si": 21, "O_O_bonds": 0}, "structure_from_the_learned_potentials": {"cell_angstrom": [10.5, 10.5, 31.0], "elements": "O O Si O O O O O O Si Si Si Si O O Si O Si O O O Si Si O O Si O O Si O O O O Si O Si Si O O Si O O O O O O O O Si O O O Si O O O O Si Si Si Si O Si Si O O O O O Si O O Hf O O Hf O Hf Hf O O O Hf Hf O O Hf O Hf O Hf O O O Hf O Hf O O O O O Hf O O O O O O O O O O O O O O O O Hf O O Hf Hf O O O Hf O O Hf Hf O O O Hf O O Hf Hf O Hf Hf Hf O La Lu O Lu O Lu O Lu Lu O La Lu O La O O La La O O O O La O O O O O O", "tags": "110010010100100011101110111010101001111001101001011001010110000100111010212121212121211122222212111112212222111211112111111211222211222212212122111111111111111111111111111111", "positions_angstrom": [[0.622, 2.126, 13.631], [4.605, 8.318, 10.126], [0.344, 5.976, 6.416], [9.718, 9.804, 5.604], [3.543, 3.876, 10.371], [4.152, 6.838, 8.103], [7.251, 0.693, 5.489], [8.456, 4.317, 11.975], [0.529, 8.757, 7.723], [6.818, 9.6, 18.175], [0.458, 9.596, 9.095], [3.5, 6.407, 6.676], [9.821, 8.215, 14.034], [6.832, 5.11, 6.966], [0.654, 3.058, 8.147], [5.507, 4.121, 6.834], [7.18, 0.288, 9.929], [8.565, 10.067, 10.829], [7.929, 5.459, 9.411], [6.113, 8.684, 8.108], [2.972, 1.982, 8.625], [4.193, 2.801, 9.328], [7.422, 4.588, 10.717], [4.323, 5.068, 6.219], [3.045, 2.33, 12.495], [1.644, 8.974, 12.013], [5.907, 9.764, 13.763], [5.189, 3.599, 8.342], [1.397, 2.004, 9.067], [5.562, 2.706, 5.962], [2.882, 1.415, 14.85], [8.28, 10.356, 7.692], [10.423, 8.878, 15.352], [6.818, 10.139, 8.375], [4.544, 0.043, 5.572], [3.062, 7.217, 16.459], [2.396, 3.418, 11.46], [2.773, 7.853, 12.284], [9.457, 9.312, 9.742], [5.759, 1.071, 6.126], [3.595, 9.379, 7.723], [8.254, 8.871, 14.08], [4.998, 1.692, 10.202], [9.48, 6.137, 7.345], [1.878, 6.291, 15.861], [8.721, 3.647, 7.696], [3.735, 7.748, 5.714], [1.434, 9.2, 10.355], [0.486, 8.895, 6.089], [1.3, 2.522, 10.598], [0.18, 8.556, 12.672], [1.92, 6.02, 6.893], [4.563, 8.34, 8.527], [9.224, 0.729, 11.627], [1.916, 9.595, 5.644], [7.216, 3.059, 10.11], [0.292, 7.362, 5.519], [6.986, 8.816, 13.039], [6.514, 1.754, 10.714], [8.717, 0.44, 6.22], [3.476, 9.358, 6.094], [0.119, 4.393, 5.937], [10.071, 3.192, 6.931], [2.058, 1.379, 13.419], [9.642, 1.796, 6.219], [0.574, 0.648, 8.719], [8.958, 4.069, 14.623], [6.73, 1.68, 12.284], [5.809, 3.925, 14.478], [8.234, 5.179, 7.833], [7.605, 8.988, 11.571], [5.866, 0.78, 7.722], [6.571, 5.891, 23.985], [4.52, 5.52, 19.754], [4.822, 7.004, 23.694], [4.771, 9.768, 21.325], [6.57, 4.518, 25.457], [4.684, 4.298, 21.301], [1.324, 3.227, 25.085], [8.122, 2.527, 20.365], [3.073, 4.518, 25.456], [3.481, 1.387, 17.773], [8.322, 8.478, 25.081], [2.154, 2.277, 16.55], [1.325, 9.733, 23.498], [5.663, 8.469, 17.957], [8.514, 4.312, 21.287], [1.621, 3.156, 18.671], [3.071, 5.891, 23.982], [3.072, 9.768, 25.457], [10.072, 0.644, 23.981], [10.072, 4.521, 25.458], [3.072, 2.077, 25.511], [6.572, 7.327, 25.51], [1.517, 9.932, 21.33], [1.324, 4.482, 23.501], [1.621, 5.053, 17.7], [0.918, 0.761, 17.111], [2.937, 8.525, 21.699], [10.392, 3.214, 20.976], [5.047, 7.925, 20.653], [8.32, 4.482, 23.502], [8.322, 3.227, 25.084], [5.103, 2.68, 20.072], [10.072, 2.079, 25.509], [3.071, 7.327, 25.507], [4.822, 1.756, 23.694], [10.072, 7.33, 25.509], [1.44, 8.607, 19.661], [10.126, 0.162, 21.855], [10.223, 5.711, 17.583], [8.32, 9.732, 23.497], [8.257, 8.214, 20.67], [10.063, 5.649, 21.87], [8.455, 5.384, 19.628], [3.132, 0.629, 21.853], [8.322, 7.007, 23.693], [2.869, 3.272, 21.233], [6.583, 5.136, 21.637], [5.317, 4.664, 16.204], [3.088, 5.754, 21.854], [3.444, 4.026, 16.744], [10.141, 1.933, 19.382], [6.572, 0.642, 23.984], [6.493, 0.278, 21.942], [1.436, 5.772, 19.782], [10.071, 9.77, 25.45], [1.323, 8.478, 25.081], [4.822, 9.729, 23.5], [1.324, 1.759, 23.694], [8.266, 10.11, 21.123], [1.285, 4.554, 21.394], [4.823, 4.48, 23.499], [6.573, 2.077, 25.51], [6.573, 9.768, 25.456], [4.822, 8.475, 25.083], [9.239, 0.176, 19.371], [8.322, 1.758, 23.693], [3.072, 0.642, 23.985], [3.116, 7.104, 20.255], [1.322, 7.007, 23.692], [3.189, 1.848, 19.766], [10.071, 5.893, 23.985], [4.823, 3.226, 25.083], [6.642, 10.297, 19.625], [9.253, 0.161, 16.321], [8.764, 4.314, 16.739], [8.138, 8.716, 17.712], [2.425, 9.923, 17.98], [4.471, 6.554, 15.919], [7.5, 5.369, 13.671], [6.74, 0.354, 17.11], [4.58, 6.95, 11.63], [9.02, 2.304, 13.069], [0.806, 3.772, 16.213], [5.813, 1.49, 14.432], [6.806, 2.054, 18.777], [7.06, 5.929, 15.899], [9.915, 7.339, 19.237], [6.153, 5.329, 11.411], [2.008, 10.418, 12.713], [6.54, 6.692, 19.538], [0.688, 5.028, 14.162], [1.844, 4.693, 12.217], [3.175, 8.801, 16.326], [6.252, 7.348, 13.146], [6.578, 3.727, 17.43], [6.164, 8.1, 15.747], [2.891, 6.851, 18.064], [9.038, 2.442, 17.767], [3.811, 10.312, 19.641], [8.061, 1.37, 14.709], [9.448, 6.632, 13.953], [1.385, 0.837, 19.829]]}, "structure_after_r2SCAN": {"cell_angstrom": [10.5, 10.5, 31.0], "elements": "O O Si O O O O O O Si Si Si Si O O Si O Si O O O Si Si O O Si O O Si O O O O Si O Si Si O O Si O O O O O O O O Si O O O Si O O O O Si Si Si Si O Si Si O O O O O Si O O Hf O O Hf O Hf Hf O O O Hf Hf O O Hf O Hf O Hf O O O Hf O Hf O O O O O Hf O O O O O O O O O O O O O O O O Hf O O Hf Hf O O O Hf O O Hf Hf O O O Hf O O Hf Hf O Hf Hf Hf O La Lu O Lu O Lu O Lu Lu O La Lu O La O O La La O O O O La O O O O O O", "tags": "110010010100100011101110111010101001111001101001011001010110000100111010212121212121211122222212111112212222111211112111111211222211222212212122111111111111111111111111111111", "positions_angstrom": [[0.584, 2.073, 13.52], [4.578, 8.267, 10.124], [0.344, 5.976, 6.416], [9.718, 9.804, 5.604], [3.571, 3.857, 10.35], [4.152, 6.838, 8.103], [7.251, 0.693, 5.489], [8.493, 4.219, 11.888], [0.529, 8.757, 7.723], [6.481, 9.419, 17.86], [0.458, 9.596, 9.095], [3.5, 6.407, 6.676], [9.664, 8.071, 13.908], [6.832, 5.11, 6.966], [0.654, 3.058, 8.147], [5.507, 4.121, 6.834], [7.175, 0.255, 9.919], [8.546, 9.964, 10.795], [7.934, 5.442, 9.404], [6.113, 8.684, 8.108], [2.971, 1.97, 8.604], [4.2, 2.773, 9.31], [7.448, 4.491, 10.655], [4.323, 5.068, 6.219], [3.025, 2.218, 12.392], [1.56, 8.874, 11.964], [5.78, 9.686, 13.498], [5.189, 3.599, 8.342], [1.4, 2.002, 9.057], [5.562, 2.706, 5.962], [2.826, 1.266, 14.712], [8.28, 10.356, 7.692], [10.26, 8.668, 15.256], [6.818, 10.139, 8.375], [4.544, 0.043, 5.572], [2.827, 7.078, 16.106], [2.422, 3.389, 11.435], [2.698, 7.765, 12.219], [9.45, 9.275, 9.683], [5.759, 1.071, 6.126], [3.595, 9.379, 7.723], [8.122, 8.78, 13.921], [5.002, 1.653, 10.164], [9.48, 6.137, 7.345], [1.619, 6.169, 15.552], [8.721, 3.647, 7.696], [3.735, 7.748, 5.714], [1.42, 9.131, 10.314], [0.486, 8.895, 6.089], [1.285, 2.558, 10.567], [0.087, 8.422, 12.58], [1.92, 6.02, 6.893], [4.563, 8.34, 8.527], [9.208, 0.58, 11.644], [1.916, 9.595, 5.644], [7.248, 2.984, 10.003], [0.292, 7.362, 5.519], [6.876, 8.709, 12.854], [6.519, 1.722, 10.669], [8.717, 0.44, 6.22], [3.476, 9.358, 6.094], [0.119, 4.393, 5.937], [10.071, 3.192, 6.931], [2.001, 1.289, 13.297], [9.642, 1.796, 6.219], [0.574, 0.648, 8.719], [8.722, 3.929, 14.515], [6.736, 1.682, 12.23], [5.605, 3.789, 14.256], [8.234, 5.179, 7.833], [7.56, 8.838, 11.411], [5.866, 0.78, 7.722], [6.346, 5.7, 23.631], [4.302, 5.337, 19.39], [4.598, 6.814, 23.34], [4.552, 9.569, 21.0], [6.345, 4.327, 25.103], [4.476, 4.136, 20.958], [1.099, 3.036, 24.731], [7.922, 2.248, 20.118], [2.848, 4.327, 25.102], [3.29, 1.256, 17.503], [8.098, 8.287, 24.727], [1.929, 2.152, 16.317], [1.1, 9.542, 23.144], [5.306, 8.31, 17.694], [8.297, 4.097, 20.933], [1.429, 3.008, 18.405], [2.846, 5.7, 23.629], [2.847, 9.577, 25.103], [9.847, 0.454, 23.627], [9.847, 4.33, 25.104], [2.848, 1.886, 25.158], [6.348, 7.136, 25.156], [1.297, 9.753, 20.988], [1.099, 4.291, 23.147], [1.43, 4.919, 17.416], [0.708, 0.628, 16.878], [2.718, 8.343, 21.358], [10.181, 3.039, 20.646], [4.85, 7.729, 20.351], [8.096, 4.292, 23.148], [8.098, 3.036, 24.731], [4.911, 2.504, 19.791], [9.848, 1.888, 25.155], [2.846, 7.136, 25.154], [4.598, 1.565, 23.341], [9.848, 7.139, 25.155], [1.225, 8.458, 19.306], [9.899, 0.002, 21.486], [10.032, 5.619, 17.31], [8.096, 9.541, 23.143], [8.018, 8.034, 20.338], [9.827, 5.468, 21.49], [8.2, 5.068, 19.199], [2.915, 0.442, 21.515], [8.097, 6.816, 23.34], [2.666, 3.108, 20.926], [6.378, 4.966, 21.287], [5.081, 4.529, 15.956], [2.872, 5.587, 21.506], [3.197, 3.921, 16.48], [9.94, 1.716, 19.093], [6.347, 0.451, 23.631], [6.269, 0.087, 21.601], [1.24, 5.628, 19.46], [9.847, 9.58, 25.097], [1.098, 8.286, 24.727], [4.597, 9.538, 23.146], [1.099, 1.568, 23.34], [8.036, 9.934, 20.775], [1.078, 4.372, 21.046], [4.598, 4.289, 23.145], [6.348, 1.886, 25.157], [6.348, 9.577, 25.102], [4.598, 8.284, 24.73], [9.044, -0.064, 18.989], [8.097, 1.567, 23.34], [2.847, 0.451, 23.631], [2.926, 6.938, 19.912], [1.097, 6.816, 23.339], [2.991, 1.677, 19.484], [9.846, 5.702, 23.631], [4.598, 3.035, 24.729], [6.419, 10.151, 19.29], [9.034, -0.078, 16.206], [8.504, 4.205, 16.633], [7.776, 8.508, 17.402], [2.257, 9.756, 17.651], [4.202, 6.383, 15.534], [7.314, 5.23, 13.52], [6.395, 0.153, 16.773], [4.431, 6.771, 11.529], [8.905, 2.179, 13.043], [0.584, 3.644, 15.993], [5.696, 1.352, 14.387], [6.592, 1.868, 18.5], [6.794, 5.803, 15.762], [9.731, 7.156, 18.969], [6.164, 5.167, 11.382], [1.9, 10.323, 12.633], [6.339, 6.51, 19.189], [0.45, 4.88, 13.955], [1.961, 4.69, 12.201], [2.992, 8.658, 15.945], [6.128, 7.244, 12.982], [6.305, 3.509, 17.153], [5.848, 7.98, 15.47], [2.684, 6.741, 17.721], [8.794, 2.277, 17.539], [3.608, 10.124, 19.319], [7.949, 1.204, 14.625], [9.231, 6.513, 13.77], [1.192, 0.672, 19.531]]}, "run_times": ["melt and quench of 2 cells with the learned potential PET-MAD, 64 runs (174 atoms): 2,757 to 5,370 s each on 4 vCPUs (AMD EPYC, Intel Xeon).", "r²SCAN relaxation, 128 runs (174 atoms): 119 to 1,285 s each on 16 vCPUs (AMD EPYC, Intel Xeon).", "HSE06 single point, 3 runs (174 atoms): 583 to 1,109 s each on 16 vCPUs (AMD EPYC, Intel Xeon)."]}